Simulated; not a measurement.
{"film": "amorphous In–Ga oxide (In:Ga = 3:1)", "defect": "an oxygen vacancy", "method": "Plane-wave PAW DFT in VASP 6.6.1, with the potentials In_d, Ga_d_GW, Zn, O and H, at 450 eV, in a periodic amorphous cell of about 72 metal atoms, made self-consistent at the one k-point (¼, ¼, ¼). Each run begins with a rough one in PBEsol, which in a charged cell gives a BRMIX warning, as it starts from neutral atoms. Every run is a single point at a structure that r²SCAN relaxed in our DFT code, in a cell that a learned potential had quenched. A defect's structure is a minimum from a search about one site. It needn't be the lowest there, nor its charge the stable one. The cell has one defect for about 100 O, and a uniform background cancels any charge. Its O are matched to the perfect film's by the least movement, which also names any vacant site, and a distance from the defect is from the nearest of that site and its H. r²SCAN and LAK are meta-GGAs, and HSE06 is a screened hybrid. A quadrupole coupling, as NMR sees it, is C_Q = eQV_zz/h, where V_zz is the largest principal value in size of the electric field gradient at the nucleus, with the atoms at rest and no spin. η is that tensor's asymmetry, from 0 to 1, and near 1 the sign of C_Q means little. Q is 2.85783 for ²H, −25.58 for ¹⁷O, 772 for ¹¹⁵In, 107 for ⁷¹Ga and 122 for ⁶⁷Zn, in mb (Pyykkö, Mol. Phys. 116, 1328, 2018), the last good to 8%. The cores are frozen, so their polarisation is left out. The atoms described are any H, any hydroxyl's O, the nearest metal to any H on metal and, where electrons are trapped, the nearby metal or pair of metals whose spheres gain most s electrons in r²SCAN. Beside an H, those must also match the metals that hold the electrons in our DFT code. If that leaves no O or no metal, the most changed one is added, which is that within 4 Å whose 1s level the defect moves most, up or down. In, Ga and Zn count as bonded to O within 2.65, 2.35 and 2.5 Å, and to H within 2.45, 2.2 and 2.25, and H to O within 1.3. Sites with no such form, which can be most of them, give no value. Two sites that lead to one form count once, and a quantity is over those that have it in all its methods.", "film's_making": "The film is modelled by 8 cubic, periodic and stoichiometric cells of 180 atoms, with no surface and no hydrogen of their own. A learned potential cooled each from a melt, at 10 K/ps from 1,900 to 700 K, at no pressure. r²SCAN relaxed the cells to zero pressure, though a cube keeps a shear stress of about 1 GPa, and aged them: it put a vacancy (neutral, and +2) or a proton at each O, or a hydride beside each metal atom, relaxed, undid that and relaxed again, and kept any form that was over 0.04 eV lower with no O–O or metal–metal bond. A wider search can still find lower ones. A sputtered or ALD film isn't made so, and its structure may differ.", "known_errors": "Against PySCF's r²SCAN with all electrons in 11 small molecules, the gradients at In, Ga and Zn were on average 10 to 12% too small with the usual potentials, and 2 to 4% with semicore ones, which free the next s and p shells. With either they were about 4% too small at O, and 3% too large at H. In four cells of amorphous InGaZnO₄, semicore potentials raised In's by 10%, Ga's by 9% and Zn's by 4%. No value here is corrected for that. In five defects' cells with the usual potentials, a cutoff of 600 eV or four k-points moved an element's in r²SCAN by under 1% on average. No larger cell was tried, and no second code has repeated a film.", "lab_check": "Against seven measured couplings of Zn, Ga and O in crystalline oxides and hydroxides, r²SCAN's median miss was 20%, which misses our bar of 15%, LAK's 20% and HSE06's 18%. r²SCAN's were 20 to 26% too small at three Ga, 43% at the one Zn, and up to 17% too large at three O. With semicore potentials, which we tried afterwards, its median miss was 18%. We found none at In or H, or in a film.", "summary_of": "Quadrupole couplings", "density_g/cm³": 6.51, "cells": 8, "the size of ¹¹⁵In's C_Q at a metal with a share of the trapped electrons at charge 0, in MHz": {"values": 35, "how_many_of_those_are_of_a_form_that": {"is shallow in r²SCAN, and may ionise in a larger cell": 18, "leaves a lasting rearrangement of the film": 3, "relaxes to another structure in HSE06": 2}, "mean": {"r²SCAN": 211, "LAK": 217, "HSE06": 225}, "standard_deviation": {"r²SCAN": 69, "LAK": 72, "HSE06": 73}, "least": {"r²SCAN": 87, "LAK": 97, "HSE06": 99}, "mean_by_the_atom's_neighbours,_or_for_a_hydroxyl's_H_by_its_O's": {"3 O (5 values)": {"r²SCAN": 300, "LAK": 311, "HSE06": 319}, "4 O (17 values)": {"r²SCAN": 202, "LAK": 208, "HSE06": 215}, "5 O (13 values)": {"r²SCAN": 188, "LAK": 193, "HSE06": 201}}}, "the size of ¹¹⁵In's C_Q at the most changed metal within 4 Å at charge +2, in MHz": {"values": 27, "how_many_of_those_are_of_a_form_that": {"leaves a lasting rearrangement of the film": 12, "lies over another that a wider search found at its site": 6, "relaxes to another structure in HSE06": 1}, "mean": {"r²SCAN": 254, "LAK": 251, "HSE06": 268}, "standard_deviation": {"r²SCAN": 87, "LAK": 86, "HSE06": 92}, "least": {"r²SCAN": 92, "LAK": 91, "HSE06": 97}, "most": {"r²SCAN": 458, "LAK": 448, "HSE06": 485}, "mean_by_the_atom's_neighbours,_or_for_a_hydroxyl's_H_by_its_O's": {"4 O (6 values)": {"r²SCAN": 305, "LAK": 300, "HSE06": 323}, "5 O (16 values)": {"r²SCAN": 256, "LAK": 253, "HSE06": 271}, "6 O (5 values)": {"r²SCAN": 186, "LAK": 184, "HSE06": 196}}}, "the size of ¹⁷O's C_Q at the most changed O within 4 Å at charge +2, in MHz": {"values": 35, "how_many_of_those_are_of_a_form_that": {"leaves a lasting rearrangement of the film": 14, "lies over another that a wider search found at its site": 8, "relaxes to another structure in HSE06": 2}, "mean": {"r²SCAN": 3.69, "LAK": 3.47, "HSE06": 3.85}, "standard_deviation": {"r²SCAN": 1.34, "LAK": 1.24, "HSE06": 1.41}, "least": {"r²SCAN": 1.12, "LAK": 1.14, "HSE06": 1.13}, "most": {"r²SCAN": 6.1, "LAK": 5.73, "HSE06": 6.37}, "mean_by_the_atom's_neighbours,_or_for_a_hydroxyl's_H_by_its_O's": {"In2Ga (7 values)": {"r²SCAN": 4.71, "LAK": 4.38, "HSE06": 4.93}, "In2Ga2 (6 values)": {"r²SCAN": 3.28, "LAK": 3.19, "HSE06": 3.32}, "In3 (6 values)": {"r²SCAN": 4.83, "LAK": 4.51, "HSE06": 5.08}, "In3Ga (6 values)": {"r²SCAN": 2.56, "LAK": 2.42, "HSE06": 2.68}, "In4 (8 values)": {"r²SCAN": 2.72, "LAK": 2.57, "HSE06": 2.85}}}, "the size of ¹⁷O's C_Q at the most changed O within 4 Å at charge 0, in MHz": {"values": 28, "how_many_of_those_are_of_a_form_that": {"is shallow in r²SCAN, and may ionise in a larger cell": 12, "leaves a lasting rearrangement of the film": 2, "relaxes to another structure in HSE06": 2}, "mean": {"r²SCAN": 3.86, "LAK": 3.61, "HSE06": 4.03}, "standard_deviation": {"r²SCAN": 1.68, "LAK": 1.56, "HSE06": 1.75}, "least": {"r²SCAN": 1.17, "LAK": 1.16, "HSE06": 1.28}, "mean_by_the_atom's_neighbours,_or_for_a_hydroxyl's_H_by_its_O's": {"In2Ga (10 values)": {"r²SCAN": 5.06, "LAK": 4.73, "HSE06": 5.29}, "In2Ga2 (3 values)": {"r²SCAN": 2.42, "LAK": 2.28, "HSE06": 2.47}, "In3 (4 values)": {"r²SCAN": 4.64, "LAK": 4.28, "HSE06": 4.88}, "In3Ga (3 values)": {"r²SCAN": 2.17, "LAK": 2.08, "HSE06": 2.23}, "In4 (5 values)": {"r²SCAN": 2.13, "LAK": 2.02, "HSE06": 2.26}, "InGa2 (3 values)": {"r²SCAN": 4.81, "LAK": 4.52, "HSE06": 5.0}}}, "the size of ⁷¹Ga's C_Q at a metal with a share of the trapped electrons at charge 0, in MHz": {"values": 14, "how_many_of_those_are_of_a_form_that": {"is shallow in r²SCAN, and may ionise in a larger cell": 3, "relaxes to another structure in HSE06": 1}, "mean": {"r²SCAN": 17.2, "LAK": 18.2, "HSE06": 18.0}, "standard_deviation": {"r²SCAN": 5.3, "LAK": 5.4, "HSE06": 5.4}, "least": {"r²SCAN": 10.2, "LAK": 10.4, "HSE06": 10.6}, "most": {"r²SCAN": 28.3, "LAK": 29.5, "HSE06": 29.3}}, "the size of ⁷¹Ga's C_Q at the most changed metal within 4 Å at charge +2, in MHz": {"values": 8, "how_many_of_those_are_of_a_form_that": {"leaves a lasting rearrangement of the film": 2, "lies over another that a wider search found at its site": 2, "relaxes to another structure in HSE06": 1}, "mean": {"r²SCAN": 19.9, "LAK": 20.0, "HSE06": 20.7}, "standard_deviation": {"r²SCAN": 7.1, "LAK": 7.1, "HSE06": 7.3}, "least": {"r²SCAN": 10.4, "LAK": 10.4, "HSE06": 10.8}, "most": {"r²SCAN": 30.3, "LAK": 30.7, "HSE06": 31.6}, "mean_by_the_atom's_neighbours,_or_for_a_hydroxyl's_H_by_its_O's": {"4 O (5 values)": {"r²SCAN": 22.3, "LAK": 22.4, "HSE06": 23.1}, "5 O (3 values)": {"r²SCAN": 16.0, "LAK": 16.2, "HSE06": 16.6}}}}